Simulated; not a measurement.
{"formula": "CdSe", "space_group": "F-43m", "property": "the elastic constants, and the bulk, shear and Young's moduli", "method": {"name": "small strains, starting from the crystal as relaxed in r²SCAN+D4", "program": "our DFT code", "run_in": "r²SCAN+D4", "as_run": ["Our DFT code strained the relaxed crystal, in r²SCAN+D4."], "in_general": "The cell is strained slightly along each independent direction, its atoms are relaxed, and the elastic constants are read from the stresses, in the ground state's own method and magnetic order. The moduli are Hill's means for a dense polycrystal at 0 K. They say how a perfect crystal gives at first, and nothing of when it yields or breaks. Our DFT code, VASP or ABINIT gives the forces and stresses, and our own scripts fit the constants to them. Outside our DFT code they also relax the atoms, and they correct VASP's stress for its cutoff."}, "notes": ["Our DFT code strained the relaxed crystal, in r²SCAN+D4."], "structure": {"cell": {"a": 6.111}, "sites": [["Cd", "4a", 0, 0, 0], ["Se", "4c", 0.25, 0.25, 0.25]], "relaxed_in": "r²SCAN+D4", "starting_structure": "a calculated one from the Materials Project"}, "values": {"bulk_modulus_in_GPa": 53, "shear_modulus_in_GPa": 15, "Young's_modulus_in_GPa": 41}, "notes_on_the_results": {"notes": ["Elastic constants in GPa (atoms relaxed under strains of about 1%): C₁₁ = 64.2, C₁₂ = 47.7, C₄₄ = 22.3.", "A polycrystal, by Hill's mean: bulk modulus 53.2 GPa, shear modulus 15.0 GPa, Young's modulus 41.0 GPa, Poisson's ratio 0.37.", "A scan of these strained cells with the program dftd4 found no sharp step in D4."]}, "run_times": {"this_calculation": ["Our DFT code, r²SCAN+D4 relaxation in a fixed cell for the elastic constants, 3 runs (2 atoms, 7×7×7 k-mesh): from 4 s (1 step) to 7 s (3 steps) on 4 vCPUs (AMD EPYC), summing to 17 s.", "dftd4, D4 dispersion coefficients under strain (2 atoms): 1 s on 4 vCPUs (AMD EPYC).", "Together these used 72 vCPU-seconds."]}}